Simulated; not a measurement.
{"formula": "Bi2Pt2O7", "space_group": "Fd-3m", "property": "surface energy and band edges", "of": {"face": "(1 1 0)", "terminations": ["2 O, with BiPt at 0.32 Å beneath it as cut", "BiPtO3, with 2 O at 1.52 Å beneath it as cut"]}, "method": {"name": "r²SCAN on a slab, with HSE06 for the band edges that are marked so", "program": "dft", "known_error": "In our tests on ten faces, ionisation energies were on average 0.4 eV off in HSE06 and 0.8 in r²SCAN, and up to 1.1 and 1.7 too low (MgO), and seven faces' affinities 0.3 and 0.4 eV off on average, and up to 0.9 and 1.2; the surface energy is untested."}, "notes": ["The band edges given are the crystal's own.", "The surface stress is rough: in our test on one face of a metal, it went from 0.8 to 1.9 N/m with the mesh and the thickness.", "The cut breaks 10.4 Bi–O (2.26 to 2.54 Å) and 7.8 Pt–O (2.03 Å) bonds per nm², for the two new faces together.", "The slab's two sides differ, so its energy and stress are their means, and any pair of numbers is in the order of the terminations.", "The slab is bare and stoichiometric. A learned potential (PET-OMat) chose its cut and starting positions, from which r²SCAN relaxed it, with its middle held. A reconstruction may have been missed.", "The remaining notes are on the crystal's structure and ground state.", "The ground state's two gaps alone don't show whether spin–orbit coupling has inverted the bands.", "With spin–orbit coupling a gap in r²SCAN is usually too narrow, unless the bands are inverted, so it needn't be nearer the real one than the gap without."], "caution": "Some of these results are doubtful; see the notes after them.", "structure": {"origin_choice": 2, "cell": {"a": 10.423}, "sites": [["Bi", "16c", 0, 0, 0], ["Pt", "16d", 0.5, 0.5, 0.5], ["O", "8a", 0.125, 0.125, 0.125], ["O", "48f", 0.4183, 0.125, 0.125]], "relaxed_in": "r²SCAN", "starting_structure": "a calculated one from the Materials Project", "slab": {"atoms": 110, "thickness_A": 18.4, "surface_cell": {"a": 7.37, "b": 10.42, "gamma": 90.0}}}, "values": {"mean_surface_energy_J_per_m2": 0.95, "ionisation_energy_eV": [5.22, 5.19], "electron_affinity_eV": [4.19, 4.16], "ionisation_energy_hse06_eV": [5.95, 5.64], "electron_affinity_hse06_eV": [3.86, 3.55], "work_function_eV": [5.18, 5.15], "mean_tensile_surface_stress_averaged_over_directions_N_per_m": -0.2, "outer_atoms_move_out_from_slab_middle_A": [{"O": -0.08}, {"Bi": 0.16, "Pt": -0.92, "O": {"least": -0.81, "greatest": 0.03}}]}, "ground_state": {"method": "r²SCAN", "program": "dft", "energy_above_hull_meV_per_atom": 11, "magnetic_order": "none"}, "notes_on_the_results": {"notes": ["The slab has no gap, because its faces have states of their own or charge passes between them. Moments or a larger reconstruction could open a gap and lower the energy.", "HSE06 was run on a mesh that is coarse for a slab with no gap, so its band edges are less sure.", "The surface stress isn't converged with thickness: a thinner slab gives 0.1 N/m.", "The values leave out spin–orbit coupling, which takes the crystal's gap from 1.03 to 0.78 eV, and can move both band edges. If it inverts the bands, the real face may have states that cross the gap.", "The remaining notes are on the crystal's structure and ground state.", "In our tests on compounds of Rh, Ir, Pd, Pt or Au with oxygen or a halogen, so narrow a gap in r²SCAN was typically 45 to 65% narrower than HSE06's, which may itself be too wide."]}, "run_times": {"this_property": ["The learned potential PET-OMat, first guess at the structure, which DFT may not use (22 atoms): 8 s on 4 vCPUs (Intel Xeon).", "The learned potential PET-OMat, screening and relaxations of candidate slabs, 4 runs: from 1.7 min (at most 128 atoms, 1 face) to 4.7 min (at most 128 atoms, 7 faces) on 16 vCPUs, summing to 14 min.", "r²SCAN single point, 10 runs (cell with vacuum): from 22 s (66 atoms, 9 k-points) to 6.4 min (110 atoms, 48 k-points) on 16 vCPUs (Intel Xeon), summing to 17 min.", "r²SCAN single point, 4 runs: from 18 s (22 atoms, 36 k-points) to 85 s (44 atoms, 9 k-points, cell with vacuum) on 4 vCPUs (Intel Xeon), summing to 2.9 min.", "r²SCAN single point, 2 runs (22 atoms): 26 s (704 k-points) and 31 s (864 k-points) on 16 vCPUs (AMD EPYC).", "r²SCAN single point (66 atoms, 48 k-points, cell with vacuum): 6 s on one H100 GPU.", "r²SCAN single point (22 atoms, 112 k-points): 15 s on 4 vCPUs (AMD EPYC 9R45).", "r²SCAN relaxation in a fixed cell, 2 runs (66 atoms, cell with vacuum): 26 s (6 k-points, 6 steps) and 51 s (20 k-points, 5 steps) on 16 vCPUs (AMD EPYC).", "r²SCAN relaxation in a fixed cell, 6 runs (cell with vacuum): from 26 s (44 atoms, 9 k-points, 6 steps) to 3.8 min (110 atoms, 20 k-points, 6 steps) on 16 vCPUs (Intel Xeon), summing to 8.4 min.", "HSE06 single point (22 atoms, 4×4×4 k-mesh): 20 s on 16 vCPUs (AMD EPYC).", "r²SCAN single point with band energies, 2 runs (22 atoms, bands at 1 k-point): 11 s (3×3×3 k-mesh) and 13 s (4×4×4 k-mesh) on 4 vCPUs (Intel Xeon).", "r²SCAN single point with band energies (66 atoms, 16 k-points, bands at 16 k-points, cell with vacuum): 1.9 min on 16 vCPUs (Intel Xeon).", "HSE06 single point, 3 runs (cell with vacuum): from 2.3 min (44 atoms, 9 k-points) to 7.8 min (66 atoms, 6 k-points) on 16 vCPUs (Intel Xeon), summing to 13 min.", "Together these used 15 vCPU-hours and 6 s of an H100.", "These runs were for 3 cuts of its faces together."]}}